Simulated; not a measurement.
{"formula": "Ba2Rh4InSn", "space_group": "P-3m1", "property": "Mössbauer parameters", "of": {"nucleus": "119Sn"}, "method": {"name": "r²SCAN", "program": "dft", "known_error": "In our tests its isomer shifts missed 27 measured ones by 0.12 mm/s on average, and its splittings were typically a quarter off, and too large for tin(II)."}, "notes": ["The parameters are for atoms at rest. Velocities are for the γ ray of 23.87 keV. The splitting has the sign of eQVzz, for the excited level's tabulated quadrupole moment Q of −132 mb (Stone, IAEA, INDC(NDS)-0833, 2021).", "The isomer shift is against CaSnO₃ or SnO₂, from the density at the nucleus by a straight line that is fitted to the measured shifts of 27 sites. How well it ranks similar crystals hasn't been tested.", "Spin–orbit coupling is left out, which can move the gradients at and beside In and Sn. In our tests it moved some heavy elements' by next to nothing, and Bi's in Bi₂Se₃ by over half."], "structure": {"cell": {"a": 4.595, "c": 11.189}, "sites": [["Ba", "2d", "1/3", "2/3", 0.2583], ["Rh", "2d", "1/3", "2/3", 0.5395], ["Rh", "2d", "1/3", "2/3", 0.9878], ["In", "1a", 0, 0, 0], ["Sn", "1b", 0, 0, 0.5]], "relaxed_in": "r²SCAN", "starting_structure": "a calculated one from the Open Quantum Materials Database"}, "values": {"sites": {"Sn": {"isomer_shift_mm_per_s": 1.62, "quadrupole_splitting_mm_per_s": -1.1, "Vzz_1e21_V_per_m2": 13.3, "asymmetry": 0, "Vzz_axis": "along c"}}}, "ground_state": {"method": "r²SCAN", "program": "dft", "energy_above_hull_meV_per_atom": 10, "magnetic_order": "none"}, "notes_on_the_results": {"notes": ["By Löwdin's projections, Sn's valence shell holds 1.32 s and 2.78 p electrons, of which the p orbital along the axis of Vzz holds 0.94 electrons, and the two across it 0.92 each on average. These counts move charge from anions to cations, so they compare only between sites with like neighbours, and to about 0.03 electron. In our tests an imbalance of under 0.2 electron followed the gradient poorly. In a few test crystals an s electron was worth about +3.6 mm/s of shift, and a p electron −0.4."]}, "run_times": {"this_property": ["r²SCAN single point with electric field gradients, 2 runs (8 atoms): 10 s (1,125 k-points) and 15 s (1,944 k-points) on 16 vCPUs (AMD EPYC).", "r²SCAN single point (8 atoms, 605 k-points): 19 s on 4 vCPUs (AMD EPYC).", "Together these used 7.9 vCPU-minutes."]}}